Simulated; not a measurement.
{"material": "amorphous SiO₂/largely crystalline HfO₂ with an oxide layer of 75% Ge and 25% B", "family": "dipole layers between amorphous silica and largely crystalline hafnia", "design": {"dopant": "Ge", "codopant": "B", "share": 25}, "added_cations_1e14_per_cm2": {"B": 1.81, "Ge": 5.44}, "method": "Learned potentials made this structure. NEP89 quenched the two films, and PET-MAD relaxed them, and then, with every mass set to 25 u, melted the middle of the stack at 5000 K, held it at 3200 K for 4.5 ps, cooled it to 1400 K in 9 ps and then to 100 K, and relaxed it. r²SCAN at 500 eV (PAW, Γ point, dipole correction) then relaxed it for up to 12 steps, towards 0.12 eV/Å. Atoms tagged 0 stayed where the potentials put them, and those tagged 2 moved as one body. The undoped stacks' and crystalline oxides' values were calculated beforehand in the DFT code, with the same PAW files. A threshold shift is the vacuum step of a blank, which is the same stack with a layer of HfO₂, less this stack's.", "check_against_measurements": "This method missed its check: for six elements, differences between mean shifts were 0.32 V off, where 0.25 was allowed and predicting no change gives 0.44. That supports a large change's direction, and not its size. The other quantities are unchecked. No measured shift was compared for B. No measured shift was compared for Ge.", "limits": "There is no silicon channel, gate metal or fixed charge, and the layer was put at the interface by hand. The potentials have no explicit long-range electrostatics. PET-MAD's energies favour large dipoles more than r²SCAN's do, so it probably exaggerates differences between layers. The slab's free faces can set its gap. The melt's height is fixed by an assumed volume for each oxide, which the added thickness mostly repeats.", "note": "This is one small glass. Its step scatters from glass to glass by 0.6 to 1.2 V, depending on the layer, so only the mean of many is a prediction. A state's shares are as the DFT code divides it among the atoms, and another division would give other shares.", "zero_of_the_shifts": "The blank only adds HfO₂ to HfO₂, which should shift nothing, yet its vacuum step lies 0.26 ± 0.05 V from that of the stack with no layer, for an unknown cause. So the zero of these shifts is unsure by about that much, and those from the blank were mostly more negative than the measured ones. This layer's mean shift is negative from the blank and positive from the stack with no layer, so the calculation doesn't show which way it moves a threshold.", "threshold_shift_of_all_cells_V": {"mean": -0.161, "standard_error": 0.087, "cells": 124, "mean_from_the_stack_with_no_layer": 0.099}, "r2SCAN": {"vacuum_step_hafnia_less_silica_eV": -1.602, "slab_gap_eV": 4.067, "highest_filled_state_shares": {"Si": 0.01, "O": 0.95, "Hf": 0.02, "Ge": 0.02, "B": 0.0}, "lowest_empty_state_shares": {"Si": 0.0, "O": 0.4, "Hf": 0.6, "Ge": 0.0, "B": 0.0}, "threshold_shift_V": 0.981, "largest_force_left_eV_per_angstrom": 0.106, "dopants": {"B": {"effective_coordination_number": 2.97, "oxygen_bond_angstrom": 1.364, "share_of_its_oxygens_on_Si": 0.17, "share_of_its_oxygens_on_Hf": 0.33}, "Ge": {"effective_coordination_number": 4.24, "oxygen_bond_angstrom": 1.778, "share_of_its_oxygens_on_Si": 0.25, "share_of_its_oxygens_on_Hf": 0.58}}, "Si_O_Si_bridges": 43, "oxygens_on_one_Si": 10, "O_O_bonds": 0}, "structure_from_the_learned_potentials": {"cell_angstrom": [10.5, 10.5, 29.0], "elements": "Si O O Si Si O O O O Si O O O Si O Si O Si O O O O Si O Si Si Si Si O O Si O O O Si Si Si Si O O O O Si O O O Si O O O O O O O O Si O O O O O O O O O Si O Si O Si O Si O O O Hf O O Hf O Hf Hf Hf O O Hf Hf O Hf O O O Hf O Hf O O O O O Hf Hf O O Hf O Hf O O O O O O Hf Hf O O Hf O O O O O Hf O Hf O O O Hf O Hf O O O Hf Hf O O Hf O O O O O O Ge B O O O Ge B Ge O O O O Ge Ge O Ge O O O O O", "tags": "01111010111010101101110001110011001101001000010100111111110111100010000121221121212121122221121111212221221111211112212212112222221221121211212111111111111111111111111", "positions_angstrom": [[6.169, 8.598, 8.479], [0.748, 10.094, 11.772], [9.774, 3.23, 9.472], [9.851, 9.96, 10.979], [6.011, 5.538, 13.834], [3.147, 6.063, 6.72], [2.038, 4.961, 11.46], [7.966, 6.501, 5.976], [5.256, 8.205, 9.775], [7.06, 5.736, 10.922], [10.015, 2.941, 14.8], [3.481, 0.656, 8.139], [9.952, 0.682, 15.988], [1.668, 5.991, 7.41], [3.178, 7.01, 10.888], [1.436, 3.488, 6.11], [2.986, 9.613, 13.527], [1.998, 0.127, 12.667], [7.749, 8.847, 8.67], [2.426, 3.117, 16.448], [5.067, 1.241, 10.155], [0.926, 7.309, 11.978], [9.06, 3.06, 6.456], [9.16, 4.525, 7.1], [2.323, 1.757, 8.327], [9.697, 4.273, 10.675], [3.864, 3.511, 13.489], [1.509, 6.335, 10.664], [2.502, 4.258, 5.097], [5.231, 5.897, 5.32], [8.762, 7.808, 9.397], [8.072, 4.504, 10.872], [0.892, 1.212, 8.848], [1.892, 6.64, 8.889], [4.572, 6.862, 10.256], [1.142, 4.329, 12.664], [6.396, 6.218, 6.463], [0.178, 6.967, 13.399], [6.425, 4.864, 7.401], [9.197, 1.808, 7.49], [0.482, 5.406, 13.653], [5.918, 7.503, 7.319], [6.14, 3.351, 6.824], [2.119, 2.193, 6.774], [5.834, 2.175, 7.893], [2.948, 2.666, 9.58], [3.899, 4.96, 5.747], [5.584, 5.634, 10.094], [10.445, 3.09, 5.516], [4.702, 3.563, 6.074], [0.699, 7.705, 14.773], [2.913, 0.898, 11.593], [10.446, 5.666, 10.344], [1.383, 1.068, 13.785], [6.43, 6.022, 12.357], [3.798, 2.005, 10.842], [4.312, 3.04, 11.991], [9.281, 0.695, 10.073], [7.493, 2.953, 5.941], [4.482, 4.997, 13.776], [7.818, 7.07, 10.481], [9.973, 8.658, 10.008], [8.63, 9.64, 11.994], [9.209, 6.753, 8.307], [0.376, 6.528, 6.489], [5.028, 0.92, 8.558], [7.366, 9.45, 13.965], [9.854, 1.72, 8.972], [5.696, 10.062, 8.058], [9.309, 6.097, 6.859], [1.32, 4.409, 7.47], [1.564, 7.333, 16.119], [7.289, 10.15, 22.085], [5.635, 8.798, 20.221], [2.035, 2.414, 23.85], [5.539, 3.786, 22.375], [8.66, 4.672, 16.626], [1.68, 5.771, 16.446], [3.791, 6.369, 23.478], [1.939, 8.503, 20.066], [2.039, 3.784, 22.378], [5.546, 10.196, 17.791], [9.038, 9.036, 22.378], [4.619, 1.478, 17.436], [5.542, 5.224, 23.901], [7.192, 2.017, 19.821], [0.074, 7.527, 19.583], [7.288, 7.624, 21.894], [0.291, 6.371, 23.478], [0.286, 7.623, 21.893], [9.039, 7.665, 23.851], [5.538, 6.322, 20.148], [1.974, 9.871, 18.144], [5.541, 10.474, 23.901], [1.97, 4.608, 18.02], [5.001, 9.877, 15.866], [0.478, 5.746, 18.872], [9.164, 3.539, 20.252], [2.036, 7.664, 23.853], [1.071, 8.111, 17.541], [2.038, 9.035, 22.379], [7.291, 6.371, 23.477], [3.784, 7.623, 21.894], [7.21, 5.944, 18.351], [0.289, 1.121, 23.476], [0.289, 10.148, 22.087], [0.353, 2.124, 19.761], [7.238, 3.443, 18.479], [2.26, 0.984, 19.419], [6.266, 6.915, 14.665], [0.285, 2.372, 21.891], [4.363, 2.517, 14.688], [0.258, 3.276, 18.135], [8.994, 4.76, 18.624], [7.207, 7.446, 19.747], [9.039, 10.474, 23.901], [3.782, 2.372, 21.892], [5.521, 4.859, 18.744], [0.291, 4.9, 22.088], [2.04, 10.473, 23.902], [2.015, 3.464, 20.197], [5.536, 2.416, 23.847], [3.509, 6.05, 18.669], [3.932, 7.651, 19.792], [2.042, 5.223, 23.903], [3.789, 1.122, 23.476], [9.036, 2.416, 23.847], [3.789, 4.899, 22.088], [5.537, 7.665, 23.849], [9.039, 3.786, 22.375], [9.007, 1.086, 20.148], [7.29, 1.122, 23.474], [3.788, 10.148, 22.088], [8.951, 6.379, 20.035], [3.041, 7.957, 15.824], [5.538, 9.036, 22.377], [3.831, 2.188, 19.766], [7.284, 2.375, 21.891], [5.499, 3.527, 20.295], [1.032, 1.883, 15.474], [9.04, 5.224, 23.901], [9.041, 8.462, 18.11], [7.29, 4.901, 22.085], [5.443, 0.962, 19.744], [8.973, 8.938, 20.319], [9.046, 7.189, 13.36], [7.269, 3.893, 15.991], [8.019, 8.24, 17.178], [6.757, 8.438, 17.705], [8.438, 0.997, 13.431], [2.227, 3.512, 13.568], [4.22, 2.859, 16.449], [8.144, 10.207, 13.125], [8.972, 10.182, 18.989], [3.876, 9.179, 18.374], [10.405, 3.541, 11.953], [2.273, 0.095, 16.27], [0.13, 0.148, 18.621], [7.761, 7.804, 14.382], [8.841, 1.638, 15.015], [7.032, 4.397, 14.317], [3.416, 9.562, 15.24], [5.542, 4.174, 16.598], [7.39, 2.146, 15.856], [7.494, 0.391, 18.315], [3.844, 3.626, 18.311], [8.449, 7.887, 15.974]]}, "structure_after_r2SCAN": {"cell_angstrom": [10.5, 10.5, 29.0], "elements": "Si O O Si Si O O O O Si O O O Si O Si O Si O O O O Si O Si Si Si Si O O Si O O O Si Si Si Si O O O O Si O O O Si O O O O O O O O Si O O O O O O O O O Si O Si O Si O Si O O O Hf O O Hf O Hf Hf Hf O O Hf Hf O Hf O O O Hf O Hf O O O O O Hf Hf O O Hf O Hf O O O O O O Hf Hf O O Hf O O O O O Hf O Hf O O O Hf O Hf O O O Hf Hf O O Hf O O O O O O Ge B O O O Ge B Ge O O O O Ge Ge O Ge O O O O O", "tags": "01111010111010101101110001110011001101001000010100111111110111100010000121221121212121122221121111212221221111211112212212112222221221121211212111111111111111111111111", "positions_angstrom": [[6.169, 8.598, 8.479], [0.831, 10.041, 11.622], [9.778, 3.228, 9.464], [9.884, 9.948, 10.934], [5.893, 5.612, 13.706], [3.147, 6.063, 6.72], [2.007, 4.936, 11.431], [7.966, 6.501, 5.976], [5.268, 8.203, 9.786], [7.014, 5.723, 10.818], [9.951, 3.08, 14.645], [3.481, 0.656, 8.139], [9.922, 0.85, 15.876], [1.668, 5.991, 7.41], [3.209, 6.941, 10.867], [1.436, 3.488, 6.11], [3.068, 9.777, 13.431], [1.993, 0.174, 12.554], [7.749, 8.847, 8.67], [2.298, 3.242, 16.351], [5.068, 1.277, 10.149], [0.922, 7.318, 11.898], [9.06, 3.06, 6.456], [9.16, 4.525, 7.1], [2.323, 1.757, 8.327], [9.664, 4.292, 10.642], [3.798, 3.562, 13.436], [1.512, 6.322, 10.625], [2.502, 4.258, 5.097], [5.231, 5.897, 5.32], [8.75, 7.803, 9.389], [8.036, 4.503, 10.824], [0.892, 1.212, 8.848], [1.892, 6.64, 8.889], [4.603, 6.836, 10.233], [1.084, 4.353, 12.634], [6.396, 6.218, 6.463], [0.165, 7.007, 13.317], [6.425, 4.864, 7.401], [9.197, 1.808, 7.49], [0.519, 5.469, 13.634], [5.918, 7.503, 7.319], [6.14, 3.351, 6.824], [2.119, 2.193, 6.774], [5.834, 2.175, 7.893], [2.972, 2.731, 9.512], [3.899, 4.96, 5.747], [5.604, 5.629, 9.89], [10.445, 3.09, 5.516], [4.702, 3.563, 6.074], [0.665, 7.855, 14.632], [2.862, 1.016, 11.506], [10.436, 5.665, 10.306], [1.228, 1.058, 13.621], [6.214, 6.025, 12.177], [3.803, 2.081, 10.789], [4.292, 3.116, 11.95], [9.276, 0.686, 10.061], [7.493, 2.953, 5.941], [4.361, 5.063, 13.742], [7.813, 7.064, 10.48], [9.97, 8.647, 9.97], [8.729, 9.638, 12.024], [9.209, 6.753, 8.307], [0.376, 6.528, 6.489], [5.028, 0.92, 8.558], [7.452, 9.488, 13.988], [9.854, 1.72, 8.972], [5.696, 10.062, 8.058], [9.309, 6.097, 6.859], [1.32, 4.409, 7.47], [1.558, 7.522, 15.967], [7.156, 10.393, 21.902], [5.508, 9.044, 19.984], [1.903, 2.657, 23.667], [5.407, 4.028, 22.192], [8.536, 4.864, 16.447], [1.647, 5.958, 16.298], [3.658, 6.612, 23.295], [1.811, 8.747, 19.908], [1.906, 4.027, 22.194], [5.485, 10.366, 17.79], [8.906, 9.279, 22.195], [4.47, 1.638, 17.426], [5.409, 5.467, 23.718], [7.132, 2.271, 19.653], [-0.034, 7.773, 19.376], [7.155, 7.867, 21.71], [0.158, 6.614, 23.295], [0.154, 7.866, 21.71], [8.906, 7.908, 23.668], [5.394, 6.548, 19.99], [1.887, 10.116, 17.981], [5.408, 10.717, 23.717], [1.844, 4.795, 17.873], [4.998, 10.066, 15.838], [0.369, 5.993, 18.677], [8.968, 3.774, 20.078], [1.904, 7.907, 23.67], [1.071, 8.324, 17.368], [1.906, 9.278, 22.196], [7.158, 6.613, 23.294], [3.651, 7.866, 21.711], [7.073, 6.152, 18.192], [0.157, 1.364, 23.292], [0.156, 10.391, 21.904], [0.265, 2.336, 19.6], [7.117, 3.652, 18.264], [2.166, 1.218, 19.291], [6.202, 7.004, 14.485], [0.153, 2.615, 21.708], [4.268, 2.562, 14.64], [0.103, 3.512, 18.009], [8.892, 4.979, 18.434], [7.061, 7.639, 19.591], [8.906, 10.717, 23.718], [3.65, 2.615, 21.709], [5.389, 5.091, 18.562], [0.158, 5.143, 21.905], [1.907, 10.716, 23.719], [1.9, 3.71, 20.012], [5.404, 2.658, 23.663], [3.379, 6.246, 18.527], [3.779, 7.857, 19.618], [1.909, 5.465, 23.72], [3.657, 1.364, 23.293], [8.904, 2.658, 23.664], [3.657, 5.142, 21.904], [5.404, 7.908, 23.666], [8.907, 4.029, 22.192], [8.927, 1.315, 20.012], [7.157, 1.365, 23.291], [3.656, 10.391, 21.905], [8.843, 6.634, 19.807], [3.045, 8.113, 15.666], [5.406, 9.279, 22.194], [3.76, 2.392, 19.587], [7.152, 2.618, 21.708], [5.389, 3.772, 20.11], [0.996, 2.022, 15.255], [8.908, 5.467, 23.718], [9.114, 8.828, 17.84], [7.158, 5.144, 21.902], [5.379, 1.186, 19.665], [8.818, 9.158, 20.114], [9.016, 7.138, 13.289], [7.164, 4.011, 15.863], [8.036, 8.431, 17.049], [6.794, 8.668, 17.623], [8.386, 1.07, 13.343], [2.151, 3.486, 13.533], [4.101, 2.996, 16.375], [8.192, 10.246, 13.112], [8.894, 10.432, 18.819], [3.747, 9.364, 18.217], [10.331, 3.585, 11.95], [2.254, 0.277, 16.105], [0.062, 0.41, 18.493], [7.763, 7.805, 14.31], [8.792, 1.775, 14.894], [6.931, 4.478, 14.168], [3.447, 9.734, 15.148], [5.432, 4.314, 16.438], [7.337, 2.272, 15.733], [7.412, 0.654, 18.174], [3.737, 3.838, 18.139], [8.386, 7.816, 15.926]]}, "run_times": ["melt and quench of 2 cells with the learned potential PET-MAD, 64 runs (167 atoms): 2,628 to 5,734 s each on 4 vCPUs (AMD EPYC, Intel Xeon).", "r²SCAN relaxation, 127 runs (167 atoms): 89 to 947 s each on 16 vCPUs (AMD EPYC, Intel Xeon).", "HSE06 single point, 4 runs (167 atoms): 550 to 1,149 s each on 16 vCPUs (AMD EPYC, Intel Xeon)."]}